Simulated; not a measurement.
{"series": "SiI3OCH3*, on the clean faces of conductors", "what_changes": "the face", "about": "These values are gathered from the members' own records, and the series may have further members that aren't given here. A pair of members is compared in the methods that have both. The methods disagree on it if two put it in opposite orders, each by more than any stated margin, and it's otherwise too close to tell if one is within that margin. Signs are counted likewise. A percentage is null where the mean size is within the margin. Agreement between methods doesn't show that they're right.", "quantities": [{"quantity": "the energy of SiI3OCH3(g) → SiI3OCH3*, in eV", "methods_and_checks": ["Plane-wave PAW DFT. rev-vdW-DF2 made the structures and vibrations, from starts that learned potentials proposed, and r²SCAN+rVV10, optB88-vdW and RPBE are single points on those structures. optB88-vdW is close kin to rev-vdW-DF2, so their agreement shows little, and RPBE has no dispersion, so it binds large fragments too weakly. A star marks what is adsorbed. Each fragment is alone in its cell on a clean face, where a film that grows is crowded and rough. Energies are electronic, with no zero-point energy unless they say so. Against 9 binding energies of H, O and small molecules on Ru, Rh and Ir, derived from measurements, the mean absolute error was 0.33 eV (29% of the mean size) in rev-vdW-DF2, 0.49 (43%) in r²SCAN+rVV10, 0.33 (29%) in optB88-vdW and 0.29 (25%) in RPBE. In rev-vdW-DF2, all of them were too strong. RPBE's error is mostly that of NH₃ and two alkanes, which it binds too weakly or not at all. In rev-vdW-DF2, 7 differences between them of over 0.2 eV (0.61 on average) were 25% off, and 100% had the right sign. So rev-vdW-DF2 missed our pass mark (0.2 eV and 25%, with differences under 50% off and 85% right in sign). Trends between faces are barely tested. No measured case had a halogen, a precursor or a large ligand, or was on Mo or a compound."], "members": [{"member": "HfSi(210)", "note": "In DFT 1 of its 5 starts didn't stay whole, and the lowest of those became SiIOCH3* + 2 I*, so this minimum may be a high and short-lived one, whose energy is no guide to how strongly the face binds it.", "rev-vdW-DF2": -2.67, "r²SCAN+rVV10": -2.57, "optB88-vdW": -2.83, "RPBE": -1.22}, {"member": "NbSi₂(10-12)", "rev-vdW-DF2": -0.82, "r²SCAN+rVV10": -0.81, "optB88-vdW": -0.89, "RPBE": 0.33}, {"member": "TaSi₂(10-12)", "rev-vdW-DF2": -0.7, "r²SCAN+rVV10": -0.71, "optB88-vdW": -0.78, "RPBE": 0.43}, {"member": "ZrSi₂(021)", "rev-vdW-DF2": -0.87, "r²SCAN+rVV10": -0.81, "optB88-vdW": -0.97, "RPBE": 0.24}], "agreement": {"margin": 0.05, "all methods but RPBE": {"on_each_member's_sign": {"agree": 4, "disagree": 0}, "on_each_pair's_order": {"agree": 5, "disagree": 0, "too_close_to_tell": 1}}, "all methods": {"on_each_member's_sign": {"agree": 1, "disagree": 3}, "on_each_pair's_order": {"agree": 5, "disagree": 0, "too_close_to_tell": 1}}, "r²SCAN+rVV10 against rev-vdW-DF2": {"on_each_member's_sign": {"agree": 4, "disagree": 0}, "on_each_pair's_order": {"agree": 5, "disagree": 0, "too_close_to_tell": 1}, "mean_difference": 0.04, "mean_absolute_difference_as_percent_of_the_mean_size": 3.6, "mean_absolute_difference_in_changes_between_members_as_percent_of_their_mean_size": 6.4}, "optB88-vdW against rev-vdW-DF2": {"on_each_member's_sign": {"agree": 4, "disagree": 0}, "on_each_pair's_order": {"agree": 5, "disagree": 0, "too_close_to_tell": 1}, "mean_difference": -0.103, "mean_absolute_difference_as_percent_of_the_mean_size": 8.1, "mean_absolute_difference_in_changes_between_members_as_percent_of_their_mean_size": 4.9}, "RPBE against rev-vdW-DF2": {"on_each_member's_sign": {"agree": 1, "disagree": 3}, "on_each_pair's_order": {"agree": 5, "disagree": 0, "too_close_to_tell": 1}, "mean_difference": 1.21, "mean_absolute_difference_as_percent_of_the_mean_size": 95.7, "mean_absolute_difference_in_changes_between_members_as_percent_of_their_mean_size": 17.4}}}]}